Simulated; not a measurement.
{"formula": "SiC", "crystal": "4H-SiC", "space_group": "P6_3mc", "property": "how much a point defect lowers the lattice thermal conductivity", "of": {"defect": "Mn between the atoms", "charge": 1, "unpaired_electrons": 0, "masses_amu": {"Mn": 54.9}, "1e20_per_cm3_as_percent_of_the_atoms": 0.1}, "series": ["Defects between the atoms in 4H-SiC, at a charge of +1, as scatterers of heat", "Mn between the atoms in 4H-SiC, at each charge, as a scatterer of heat", "Mn between the atoms in different crystals, at a charge of +1, as a scatterer of heat"], "method": {"programs": "VASP 6.6.1 for the forces, phono3py 4.13 for three-phonon scattering and the Boltzmann equation, FourPhonon 1.3 for four-phonon scattering, and our own scripts for the sum over the three lowest branches, isotope scattering (by Tamura's formula), relaxations, force constants and T-matrix", "steps": ["The defect's spin and starting structure were taken from a separate search of ours in VASP, among several structures.", "It was relaxed in r²SCAN in supercells of 72 and 256 sites, and from r²SCAN's structure in HSE06 and in PBEsol in 72, each at that method's own lattice constants, in a uniform background charge. Since one k-point can distort a defect in the small supercell, r²SCAN relaxed it there with 3 symmetric ones, and the force that one alone then leaves was taken out of the other two methods' relaxations. Its distances and stretching constants are given for the large supercell in r²SCAN, and for the small one in the other two.", "In each of those, force constants were calculated for the guest and its first neighbours, and for any far-moved or spin-bearing atoms and their neighbours, by moves of ±0.02 Å, with symmetry used for equivalent atoms. In r²SCAN's small supercell that was done for the nearest 13 atoms, out to about the second neighbours, and every method takes the outer ones' part from there. HSE06 and PBEsol take the change from the small supercell to the large one from r²SCAN. Further out, to about 8 Å, the change in the force constants comes from the defect's strain and the pure crystal's third-order constants.", "Each phonon's rate of scattering is the T-matrix's, which holds to all orders for one defect in an endless crystal (after Mingo and others, 2010). It's averaged over the defect's orientations, multiplied by the concentration, and added to the phonon's other rates. A rate that is given for a frequency is a weighted mean over the phonons within about 12% of it, each scaled to it as the fourth power (or within about 20% and as the square, for the pure crystal's). So near a sharp resonance it can be far from the rate at that very frequency. Mass and bonds interfere, so their separate parts don't add up to the whole. A resonance here is a frequency at which one scattering channel's phase shift rises through an odd multiple of π/2, where that channel scatters as strongly as it can. It may be sharp or very broad, and is counted only if the shift goes on by at least 0.1π before it falls back. The shifts are found with the crystal's spectrum smoothed over about 0.2% of its highest frequency, so a resonance that needs a sharper feature of that spectrum, such as a flat band's edge, isn't counted. In 200 tests on coarser grids of frequencies and wavevectors, 96% gave the same result within 3%. In the others the lowest resonance moved by up to 60%, or was found on only one grid.", "The pure crystal was relaxed in each method, at 0 K and with no thermal expansion. HSE06's was relaxed in r²SCAN with the hybrid's change in the forces and stress added, as found in a supercell of 72 atoms.", "Its harmonic force constants come from moving each atom by ±0.02 Å, in r²SCAN in a supercell of 256 atoms. HSE06's and PBEsol's are those, plus the method's own difference from r²SCAN in 72 atoms. Each supercell has one k-point, away from Γ, and a cutoff of 420 eV. The dipoles' long-range part has VASP's Born charges in PBEsol, and the electronic permittivity in r²SCAN from our DFT code. It's multiplied by 1.02 in HSE06 and 0.92 in PBEsol, as fitted to their distant force constants.", "Its third- and fourth-order constants were fitted to the forces in small, randomly shaken supercells, in r²SCAN and in PBEsol. HSE06 has no fit of its own. It takes r²SCAN's, with the third order multiplied by 1.03, the ratio of the two methods' cubic forces in one shaken supercell.", "The conductivity is the lattice's alone, with three-phonon, four-phonon and natural isotope scattering, and is a mean over directions unless one is named. Relaxation times were summed over a mesh of 3,703 wavevectors, except in the three lowest branches, which our own script summed over 6,000 distinct ones that crowd towards Γ. There the three- and four-phonon rates are interpolated, with the three-phonon ones near Γ calculated on meshes two and four times as fine. For longer waves than were calculated, both are taken to fall as the square of the frequency. What the full solution of the Boltzmann equation adds to the relaxation times' result was taken from a mesh of 1,125 wavevectors, and the tunnelling between branches was added."], "known_error": "This method missed our pass mark against measurements at 300 K. For 11 impurities that give few free carriers, r²SCAN's added thermal resistivity is typically off by a factor of 1.6, either way, where the mark was 1.5. The worst three are off by 2.5 to 3, and the conductivity itself typically by 22%. Of 21 pairs of their samples that differ clearly, 15 are in the right order. A twelfth impurity gave no result. No interstitial is in that check. It's much worse for dopants that give free carriers. For five in Si, 3C-SiC and GaN, the measured added resistivity is typically four times r²SCAN's, and can be far more, probably because the carriers' own scattering is left out. So these values aren't those of a crystal with that many free carriers. The change in the force constants is cut off beyond the nearest atoms, in every method alike. Against r²SCAN's own forces for a frozen sound wave, on ten dopants, that put the bonds' part of the scattering off by about 10% in the middle of the acoustic band, and by a typical factor of 1.5 (2.7 at worst) at the lowest frequencies tested, either way. Against published calculations of 12 defects, r²SCAN's added resistivity is within 40% for nine. For three shallow dopants it's about two to four times smaller than theirs, which we haven't explained."}, "results": {"r²SCAN": {"mean_conductivity_at_300_K_without_free_carriers_W_per_m_K": {"pure": 412, "1e17 per cm³": 411, "1e18 per cm³": 405, "1e19 per cm³": 356, "1e20 per cm³": 205, "1e21 per cm³": 74.6}, "defects_per_cm3_that_lower_it_by": {"a tenth": 6.9e+18, "half": 9.9e+19}, "with_1e20_defects_per_cm3": {"fall_at_300_K_percent": 50, "added_thermal_resistivity_at_300_K_m_K_per_kW": 2.4, "conductivity_at_300_K_with_part_of_the_scattering_W_per_m_K": {"the change of the bonds alone, as if the guest had no mass": 307}, "other_conductivities_W_per_m_K": {"across c, at 300 K": {"pure": 438, "with_defects": 212}, "along c, at 300 K": {"pure": 360, "with_defects": 191}, "at 200 K": {"pure": 898, "with_defects": 346}, "at 400 K": {"pure": 260, "with_defects": 149}, "at 600 K": {"pure": 150, "with_defects": 100}, "with boundaries that limit free paths to 20 nm, at 300 K": {"pure": 32.1, "with_defects": 24.3}, "with boundaries that limit free paths to 100 nm, at 300 K": {"pure": 93.8, "with_defects": 52.6}, "with boundaries that limit free paths to 1000 nm, at 300 K": {"pure": 233, "with_defects": 104}}, "below_which_half_of_the_heat_is_carried_by_relaxation_times_at_300_K": {"frequency_THz": {"pure": 5.1}, "free_path_nm": {"pure": 700}}, "mean_scattering_rates_of_phonons_at_300_K_per_ns": {"2 THz": {"by_the_defects": 0.33, "by_their_bonds_alone": 0.044, "in_the_pure_crystal": 1.9}, "3 THz": {"by_the_defects": 1.8, "by_their_bonds_alone": 0.22, "in_the_pure_crystal": 6.6}, "4 THz": {"by_the_defects": 6.4, "by_their_bonds_alone": 0.72, "in_the_pure_crystal": 6.6}, "6 THz": {"by_the_defects": 43, "by_their_bonds_alone": 4.5, "in_the_pure_crystal": 22}, "8 THz": {"by_the_defects": 120, "by_their_bonds_alone": 48, "in_the_pure_crystal": 30}, "12 THz": {"by_the_defects": 110, "by_their_bonds_alone": 100, "in_the_pure_crystal": 100}}}, "lowest_resonance": {"frequency_THz": 8.8}, "the_guest's_neighbours": [{"to": "3 Si", "distance_Å": 2.1, "stretching_constant_eV_per_Å2": 13.9}, {"to": "3 C", "distance_Å": 2.15, "stretching_constant_eV_per_Å2": 7.6}, {"to": "3 C", "distance_Å": 2.22, "stretching_constant_eV_per_Å2": 4.7}], "principal_stiffnesses_against_moving_that_atom_alone_eV_per_Å2": {"Mn": [21.9, 31.4, 31.4]}}, "HSE06": {"mean_conductivity_at_300_K_without_free_carriers_W_per_m_K": {"pure": 454, "1e17 per cm³": 453, "1e18 per cm³": 446, "1e19 per cm³": 392, "1e20 per cm³": 221, "1e21 per cm³": 78.0}, "defects_per_cm3_that_lower_it_by": {"a tenth": 6.8e+18, "half": 9.3e+19}, "with_1e20_defects_per_cm3": {"fall_at_300_K_percent": 51, "added_thermal_resistivity_at_300_K_m_K_per_kW": 2.3, "conductivity_at_300_K_with_part_of_the_scattering_W_per_m_K": {"the change of the bonds alone, as if the guest had no mass": 336}, "other_conductivities_W_per_m_K": {"across c, at 300 K": {"pure": 482, "with_defects": 228}, "along c, at 300 K": {"pure": 396, "with_defects": 206}, "at 200 K": {"pure": 973, "with_defects": 363}, "at 400 K": {"pure": 287, "with_defects": 162}, "at 600 K": {"pure": 165, "with_defects": 110}, "with boundaries that limit free paths to 20 nm, at 300 K": {"pure": 33.0, "with_defects": 25.3}, "with boundaries that limit free paths to 100 nm, at 300 K": {"pure": 98.2, "with_defects": 55.8}, "with boundaries that limit free paths to 1000 nm, at 300 K": {"pure": 251, "with_defects": 111}}, "below_which_half_of_the_heat_is_carried_by_relaxation_times_at_300_K": {"frequency_THz": {"pure": 5.1}, "free_path_nm": {"pure": 820}}, "mean_scattering_rates_of_phonons_at_300_K_per_ns": {"2 THz": {"by_the_defects": 0.33, "by_their_bonds_alone": 0.046, "in_the_pure_crystal": 1.8}, "3 THz": {"by_the_defects": 1.8, "by_their_bonds_alone": 0.24, "in_the_pure_crystal": 6.0}, "4 THz": {"by_the_defects": 6.3, "by_their_bonds_alone": 0.74, "in_the_pure_crystal": 5.9}, "6 THz": {"by_the_defects": 40, "by_their_bonds_alone": 4.4, "in_the_pure_crystal": 20}, "8 THz": {"by_the_defects": 110, "by_their_bonds_alone": 45, "in_the_pure_crystal": 30}, "12 THz": {"by_the_defects": 110, "by_their_bonds_alone": 95, "in_the_pure_crystal": 91}}}, "lowest_resonance": {"frequency_THz": 9.9}, "the_guest's_neighbours": [{"to": "3 Si", "distance_Å": 2.09, "stretching_constant_eV_per_Å2": 14.1}, {"to": "3 C", "distance_Å": 2.15, "stretching_constant_eV_per_Å2": 8.2}, {"to": "3 C", "distance_Å": 2.21, "stretching_constant_eV_per_Å2": 5.2}], "principal_stiffnesses_against_moving_that_atom_alone_eV_per_Å2": {"Mn": [23.8, 32.2, 32.2]}}, "PBEsol": {"mean_conductivity_at_300_K_without_free_carriers_W_per_m_K": {"pure": 415, "1e17 per cm³": 414, "1e18 per cm³": 408, "1e19 per cm³": 359, "1e20 per cm³": 202, "1e21 per cm³": 72.3}, "defects_per_cm3_that_lower_it_by": {"a tenth": 6.9e+18, "half": 9.3e+19}, "with_1e20_defects_per_cm3": {"fall_at_300_K_percent": 51, "added_thermal_resistivity_at_300_K_m_K_per_kW": 2.5, "conductivity_at_300_K_with_part_of_the_scattering_W_per_m_K": {"the change of the bonds alone, as if the guest had no mass": 306}, "other_conductivities_W_per_m_K": {"across c, at 300 K": {"pure": 440, "with_defects": 209}, "along c, at 300 K": {"pure": 363, "with_defects": 189}, "at 200 K": {"pure": 888, "with_defects": 332}, "at 400 K": {"pure": 262, "with_defects": 148}, "at 600 K": {"pure": 151, "with_defects": 101}, "with boundaries that limit free paths to 20 nm, at 300 K": {"pure": 31.6, "with_defects": 24.0}, "with boundaries that limit free paths to 100 nm, at 300 K": {"pure": 92.0, "with_defects": 52.1}, "with boundaries that limit free paths to 1000 nm, at 300 K": {"pure": 230, "with_defects": 104}}, "below_which_half_of_the_heat_is_carried_by_relaxation_times_at_300_K": {"frequency_THz": {"pure": 4.9}, "free_path_nm": {"pure": 850}}, "mean_scattering_rates_of_phonons_at_300_K_per_ns": {"2 THz": {"by_the_defects": 0.38, "by_their_bonds_alone": 0.051, "in_the_pure_crystal": 2.2}, "3 THz": {"by_the_defects": 2.1, "by_their_bonds_alone": 0.26, "in_the_pure_crystal": 6.0}, "4 THz": {"by_the_defects": 7.3, "by_their_bonds_alone": 0.82, "in_the_pure_crystal": 5.8}, "6 THz": {"by_the_defects": 46, "by_their_bonds_alone": 5.8, "in_the_pure_crystal": 23}, "8 THz": {"by_the_defects": 120, "by_their_bonds_alone": 67, "in_the_pure_crystal": 35}, "12 THz": {"by_the_defects": 110, "by_their_bonds_alone": 94, "in_the_pure_crystal": 100}}}, "lowest_resonance": {"frequency_THz": 9.3}, "the_guest's_neighbours": [{"to": "3 Si", "distance_Å": 2.11, "stretching_constant_eV_per_Å2": 13.4}, {"to": "3 C", "distance_Å": 2.14, "stretching_constant_eV_per_Å2": 7.4}, {"to": "3 C", "distance_Å": 2.21, "stretching_constant_eV_per_Å2": 4.1}], "principal_stiffnesses_against_moving_that_atom_alone_eV_per_Å2": {"Mn": [20.1, 30.0, 30.0]}}}, "agreement": "At 300 K, 1e20 of these defects per cm³ lower the mean conductivity by 50% in r²SCAN, 51% in HSE06 and 51% in PBEsol. So the methods agree closely on the added resistivity, whose largest value is 1.09 times the smallest. The lowest resonance is at 8.8 THz in r²SCAN, 9.9 THz in HSE06 and 9.3 THz in PBEsol.", "structure": {"host": {"cell_in_Å": {"r²SCAN": {"a": 3.076, "c": 10.071}, "HSE06": {"a": 3.069, "c": 10.048}, "PBEsol": {"a": 3.079, "c": 10.08}}, "sites_in_r²SCAN": [["Si", "2a", 0.0, 0.0, 0.0], ["Si", "2b", 0.3333, 0.6667, 0.25], ["C", "2a", 0.0, 0.0, 0.1874], ["C", "2b", 0.3333, 0.6667, 0.4381]], "starting_structure": "a calculated one from the Alexandria database"}, "the_guest's_place_in_r²SCAN_as_fractions_of_the_cell": [0.667, 0.333, 0.322], "nearby_atoms_in_r²SCAN_in_Å_from_the_guest_with_x_along_a_and_y_in_the_plane_of_a_and_b": [["Mn", 0.0, 0.0, 0.0], ["Si", -1.69, 0.98, -0.77], ["Si", 0.0, -1.95, -0.77], ["Si", 1.69, 0.98, -0.77], ["C", -1.56, 0.9, 1.18], ["C", 0.0, -1.8, 1.18], ["C", 1.56, 0.9, 1.18], ["C", -1.53, -0.88, -1.33], ["C", 1.53, -0.89, -1.33], ["C", 0.0, 1.77, -1.33], ["Si", -1.57, -0.91, 1.82], ["Si", 1.57, -0.91, 1.82], ["Si", 0.0, 1.81, 1.82]]}, "notes": {"on all the methods": ["These values are for this defect alone, spread at random, with no clusters or precipitates. The higher concentrations may be far more than the crystal can dissolve.", "A charged defect comes with free carriers or with other defects that balance its charge, and their own scattering is left out, as is any heat that carriers conduct. For a shallow dopant, the free carriers can scatter more than the dopant does.", "The charge's pull on the ions is included only within the supercell. In 16 tests in r²SCAN, carrying it on to 11 Å by Coulomb's law typically raised the added resistivity by about 10% (from −4 to +21%), so it's probably a little low here, unless other charges screen that pull. The rates at the lowest frequencies typically rose by half, and at most nearly threefold, while some others fell. In 56 more tests it moved the lowest resonance by over 10% in about a tenth, and at most by a factor of two.", "Spin–orbit coupling is left out.", "In r²SCAN, the added resistivity at 1e20 per cm³ changes by 2.7% without the finest mesh of wavevectors, by relaxation times, and by 0.81% if the second neighbours' own force constants come from the strain alone.", "The pure crystal's own force constants and scattering rates were calculated once beforehand, in 392 core-hours, which the runs below leave out.", "VASP prints its BRMIX warning once in a charged cell's first, rough run, since that starts from neutral atoms' density. That one is harmless."]}, "run_times": ["r²SCAN relaxation in VASP, 2 runs (73 to 257 atoms): 626 to 3,124 s each on 32 vCPUs (AMD EPYC).", "r²SCAN relaxation in VASP (73 atoms): 250 s on 16 vCPUs (Intel Xeon).", "r²SCAN force constants in VASP (73 atoms): 1,248 s on 16 vCPUs (Intel Xeon).", "the change in the force constants, and the supercell's stability, 4 runs: 1 to 2 s each on 4 vCPUs (Intel Xeon).", "r²SCAN force constants in VASP, 4 runs (257 atoms): 1,948 to 3,602 s each on 32 vCPUs (AMD EPYC, Intel Xeon).", "the T-matrix, and the Boltzmann equation in phono3py, 3 runs: 233 to 348 s each on 16 vCPUs (AMD EPYC, Intel Xeon).", "the scattering's phase shifts, for any resonances, 3 runs: 78 to 123 s each on 16 vCPUs (AMD EPYC).", "HSE06 relaxation in VASP (73 atoms): 419 s on 16 vCPUs (AMD EPYC).", "HSE06 force constants in VASP (73 atoms): 1,928 s on 16 vCPUs (Intel Xeon).", "PBEsol relaxation in VASP (73 atoms): 73 s on 16 vCPUs (Intel Xeon).", "PBEsol force constants in VASP (73 atoms): 424 s on 16 vCPUs (AMD EPYC)."]}